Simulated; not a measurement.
{"formula": "K2CeScSe4", "space_group": "P2/m", "property": "relaxed structure and formation energy", "method": {"name": "r²SCAN+rVV10", "program": "dft"}, "notes": ["A learned potential took the relaxation's first steps, and DFT finished it. No distortion of lower symmetry was looked for, except any that an order of spins or orbitals brings, so the crystal may be unstable against one.", "The hull is built from a list of measured and predicted phases of these elements, in the same method. Most of those were relaxed by a learned potential and then loosely by DFT, which in a few left the potential's cell as it was.", "In our tests the cohesive energies of 22 transition metals missed by 0.4 eV per atom on average, and a compound carries its elements' errors in proportion.", "A label such as K1 counts that element's sites, in the structure's order.", "The formation energy is relative to bcc K, fcc Ce, hcp Sc (ferromagnetic in r²SCAN+rVV10, unlike the real metal; the moments lower that metal by about 40 meV per Sc atom) and trigonal Se.", "Our list of phases has no other structure of this formula, so none was compared.", "r²SCAN leaves the 4f electron of trivalent Ce at the Fermi level, which can make an insulator a metal. A partly filled 4f shell has several states in r²SCAN, and a calculation can end in one that is up to 0.1 eV per atom above the lowest.", "Beside the open 4f shell of trivalent Ce, Eu or Yb, the gap in r²SCAN+rVV10 usually opens at the 4f levels, and was 4 to 8 times too narrow in our tests on five oxides.", "r²SCAN+rVV10 can choose the wrong magnetic order, or give one to a crystal that really has none.", "The moment on Ce is the spin alone, without the orbital moment, which opposes the spin and is usually larger."], "caution": "Some of these results are doubtful; see the notes after them.", "structure": {"cell": {"a": 7.243, "b": 4.174, "c": 7.91, "beta": 107.63}, "sites": [["K", "1a", 0, 0, 0], ["K", "1e", 0.5, 0.5, 0], ["Ce", "1f", 0, 0.5, 0.5], ["Sc", "1g", 0.5, 0, 0.5], ["Se", "2m", 0.2567, 0, 0.7092], ["Se", "2n", 0.2841, 0.5, 0.2994]], "relaxed_in": "r²SCAN+rVV10", "before_relaxation": {"source": "a calculated one from the Alexandria database", "space_group": "P2/m", "cell": {"a": 7.265, "b": 4.201, "c": 8.029, "beta": 107.47}, "sites": [["K", "1a", 0, 0, 0], ["K", "1e", 0.5, 0.5, 0], ["Ce", "1f", 0, 0.5, 0.5], ["Sc", "1g", 0.5, 0, 0.5], ["Se", "2m", 0.2532, 0, 0.7061], ["Se", "2n", 0.2834, 0.5, 0.302]]}}, "values": {"formation_energy_eV_per_atom": -1.93, "energy_above_hull_meV_per_atom": 30, "cohesive_energy_eV_per_atom": 4.58, "band_gap_eV": 0.51, "gap_is_direct": true, "least_direct_gap_eV": 0.51, "density_g_per_cm3": 4.22, "volume_Å3_per_atom": 28.49, "magnetic_order": "ferromagnetic", "kind_of_order_is_decided_in_this_method": false, "net_moment_μB_per_formula_unit": 1.0, "dimensions_of_bonding": 3, "is_polar": false, "nearest_neighbours_Å": {"Sc–Se": 2.76, "Ce–Se": 2.95, "K–Se": 3.21}, "neighbours": {"K1": "6 Se (4 at 3.35 and 2 at 3.37 Å) [KSe₆ octahedron, angles 77 to 103°]", "K2": "6 Se at 3.21 Å [KSe₆ octahedron, angles 76 to 104°]", "Ce": "6 Se at 2.95 Å [CeSe₆ octahedron, angles 83 to 97°]", "Sc": "6 Se (2 at 2.76 and 4 at 2.80 Å) [ScSe₆ octahedron, angles 83 to 97°]", "Se1": "1 Sc at 2.76 Å, 2 Ce at 2.95 Å and 3 K (2 at 3.21 and 1 at 3.37 Å)", "Se2": "2 Sc at 2.80 Å, 1 Ce at 2.95 Å and 3 K (1 at 3.21 and 2 at 3.35 Å)"}, "lowest_mixture_of_other_formulas": [{"formula": "KCeSe2", "space_group": "R-3m", "share_of_atoms": 0.5, "formation_energy_eV_per_atom": -2.028, "structure_is_by_analogy": true}, {"formula": "KScSe2", "space_group": "R-3m", "share_of_atoms": 0.5, "formation_energy_eV_per_atom": -1.891, "structure_is_by_analogy": true}], "energy_above_that_mixture_meV_per_atom": 30}, "notes_on_the_results": {"notes": ["Another state ties with parallel spins, which are shown by convention.", "The lowest orders that were compared lie within 1 meV per magnetic atom of each other, so in this method the crystal would order only below about 10 K, if at all, unless other pairs of spins couple more strongly.", "Through its 6 Se, Ce shares edges with 2 Ce and 4 Sc. Through its 6 Se, Sc shares edges with 4 Ce and 2 Sc. That count leaves out K.", "The magnetic order is undecided, since the lowest states are too close to rank with confidence.", "The gap depends on the order: in r²SCAN+rVV10 and on the same k-points, another state, with opposed spins and no net moment, has a gap that is 0.06 eV wider.", "The band gap is direct, at the zone-boundary point k = (0.5, 0.5, −0.5). Both edges of the gap belong to the majority spin. The valence bands are as high at the zone-boundary point k = (0, 0.5, 0), to within 0.01 eV. Here k is in the reciprocal axes of the conventional cell."], "on_the_method": {"known_error": "On compounds with a large volume per atom in our tests, it missed measured formation enthalpies by 0.06 eV per atom and volumes by 1.7% on average. Its competing phases and elements may have used any of our builds. Put on one zero, their energies agreed within 0.13 meV per atom in nine of ten, but about one magnetic run in fifty ended in another state."}}, "run_times": {"relaxation_and_ground_state": ["The learned potential PET-MAD, first guess at the structure, which DFT may not use (8 atoms): 9 s on 4 vCPUs (Intel Xeon).", "r²SCAN+rVV10 single point, 4 runs (8 atoms, spin-polarised): from 39 s (48 k-points) to 1.7 min (96 k-points, light settings) on 4 vCPUs, summing to 5.0 min.", "r²SCAN+rVV10 single point, 11 runs (spin-polarised): from 11 s (16 atoms, 48 k-points, light settings) to 1.7 min (8 atoms, 256 k-points) on 16 vCPUs, summing to 6.3 min.", "r²SCAN+rVV10 relaxation (8 atoms, 80 k-points, spin-polarised, 6 steps): 2.3 min on 16 vCPUs (Intel Xeon).", "r²SCAN+rVV10 single point (8 atoms, 80 k-points, light settings): 18 s on 4 vCPUs (Intel Xeon).", "r²SCAN+rVV10 single point with band energies, 2 runs (8 atoms, 180 k-points, spin-polarised): 56 s (bands at 40 k-points) and 59 s (bands at 180 k-points) on 16 vCPUs (Intel Xeon).", "Together these used 3.2 vCPU-hours."]}}